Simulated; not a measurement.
{"formula": "Cs2Sn2Se3", "space_group": "P-1", "property": "band gap", "method": {"name": "HSE06, without phonons or spin–orbit coupling, but for the values that name the coupling", "program": "dft", "known_error": "In our tests on 150 semiconductors to which it gave 1 to 4 eV, HSE06 missed the measured gap by 0.3 eV on average, and was up to about 1 eV too narrow in ionic ones."}, "notes": ["HSE06's band edges were sought on its k-mesh, at points where the ground state's bands lie at or near their edges, and where its own levels pointed to a narrower gap. So a place that symmetry doesn't fix is usually taken from those bands, and is only rough.", "The change that spin–orbit coupling makes to the gap is from HSE06 made self-consistent with it.", "Coordinates of k are in the reciprocal axes of the conventional cell."], "values": {"band_gap_eV": 1.82, "gap_type": "indirect", "valence_top_at": "near k = (0.42, −0.01, 0.1)", "conduction_bottom_at": "zone-boundary point k = (0, 0, 0.5)", "least_direct_gap_eV": 1.9, "least_direct_gap_at": "zone-boundary point k = (0.5, 0, 0)", "band_gap_with_spin_orbit_eV": 1.79, "least_direct_gap_with_spin_orbit_eV": 1.87}, "structure": {"cell": {"a": 6.116, "b": 6.819, "c": 7.186, "alpha": 111.18, "beta": 106.83, "gamma": 87.38}, "sites": [["Cs", "2i", 0.4468, 0.7058, 0.792], ["Sn", "2i", 0.1155, 0.817, 0.2845], ["Se", "1a", 0, 0, 0], ["Se", "2i", 0.2892, 0.1598, 0.6257]], "relaxed_in": "r²SCAN+rVV10", "starting_structure": "a calculated one from the Alexandria database"}, "ground_state": {"method": "r²SCAN+rVV10", "program": "dft", "energy_above_hull_meV_per_atom": 66, "band_gap_eV": 1.48, "band_gap_with_spin_orbit_eV": 1.46, "magnetic_order": "none"}, "run_times": {"this_property": ["HSE06 single point with band energies, 2 runs (7 atoms): 7 s (18 k-points, bands at 2 k-points) and 28 s (60 k-points, bands at 8 k-points) on 16 vCPUs (Intel Xeon).", "HSE06+SOC single point with band energies (7 atoms, 18 k-points, bands at 2 k-points): 66 s on 16 vCPUs (Intel Xeon).", "Together these used 27 vCPU-minutes."]}}